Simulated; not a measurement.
{"material": "amorphous Sn₅₃Zn₄₀Ge₇ oxide", "family": "amorphous oxide semiconductors", "design": {"base": "Sn", "second": "Zn", "second_percent": 40, "third": "Ge", "third_percent": 7, "fourth": null, "fourth_percent": 0}, "nominal_atomic_percent": {"Ge": 2.69, "O": 61.54, "Sn": 20.38, "Zn": 15.38}, "method": "One cell of this glass, which learned potentials quenched from the melt and DFT then relaxed. One cell's values scatter about the glass's. Springs kept the hot anions from pairing. So fast a quench leaves more disorder than a real glass has, and the composition may really crystallise or unmix. VASP then calculated the cells in r²SCAN+rVV10 at one k-point, without spin. A cell counts as relaxed if no force is over 0.15 eV/Å. A learned potential proposes how the ions follow a strain or a field, and directions in which it slides are pinned. That can leave one cell's modulus a fifth too high. The moduli are Voigt's averages, an upper bound. Neighbours are counted within 1.32 times the cation's usual distance to its three nearest anions, and their means are over the cations. The mean bond length averages each kind of bond's median. The formation energy is from the elements' crystals and molecules, whose runs had their own cutoff and k-meshes, with no correction. The electrons' responses are plain r²SCAN's. ε∞ is from our DFT code, by perturbation theory on a 3×3×3 mesh, with the cells as VASP had relaxed them. The ions' part of κ is VASP's, with Born charges from a finite field at one k-point. The spectrum is VASP's, of independent electrons on a 3×3×3 mesh, with the empty bands raised by HSE06's shift. Tauc's line is fitted where α is 30,000 to 200,000 per cm, and no gap is given where it ends well below the cells' lowest transitions. The index is at 633 nm, from our DFT code's ε∞, with that spectrum's dispersion.", "check_against_measurements": {"summary": "Against measurements on dense films and bulk glasses of oxides and oxynitrides, this method's mean error, and its root-mean-square error in a change, were: density 1% low and 5% (45 cases); Young's modulus 18% low and 21% (29 cases); index 1% high and 3% (34 cases); dielectric constant κ 3% low and 37% (76 cases); Tauc gap 13% low and 23% (31 cases, and 1 with no value). Over amorphous materials of all sorts, they were 1% high and 2% for 50 bond lengths, and 1% high and 13% for 53 coordination numbers. No formation energy or thermal conductivity was compared. Those cases had ε∞ from VASP's finite field at one k-point, so the index and κ with our DFT code's ε∞ haven't been compared with measurements.", "properties": {"density": {"bar": "met", "least_change_taken_as_resolved": "12%"}, "Young's modulus": {"bar": "missed, with an error in a change of 21% (23% among films), against a bar of 11% and 64% for predicting no change", "least_change_taken_as_resolved": "26%"}, "refractive index": {"bar": "missed, with an error in a change of 4.1% among films, against a bar of 3.5% and 19% for predicting no change", "least_change_taken_as_resolved": "7%"}, "dielectric constant κ": {"bar": "missed, with an error in a change of 37% (45% among films), against a bar of 15% and 90% for predicting no change", "least_change_taken_as_resolved": "57%"}, "mean bond length": {"bar": "missed, with an error in a change of 2.7% among films, against a bar of 2% and 22% for predicting no change", "least_change_taken_as_resolved": "4%"}, "mean coordination number": {"bar": "missed, with an error in a change of 13% (15% among films), against a bar of 10% and 69% for predicting no change", "least_change_taken_as_resolved": "17%"}}}, "atoms_in_the_cell": {"Ge": 2, "O": 62, "Sn": 21, "Zn": 16}, "density_g_per_cm3": 5.878, "youngs_modulus_gpa": 99.777, "mean_coordination": 5.0, "mean_bond_length_angstrom": 2.011, "formation_energy_ev_per_atom": -1.675, "static_dielectric_constant": 12.862, "refractive_index": 2.056, "bulk_modulus_gpa": 87.743, "shear_modulus_gpa": 38.069, "electronic_dielectric_constant": 4.024, "hse06_gap_between_levels_at_gamma_ev": 2.346, "failures": [], "structure_from_the_learned_potential": {"cubic_cell_side_angstrom": 11.0, "positions_angstrom": {"Ge": [[7.739, 8.406, 3.049], [0.78, 6.133, 7.943]], "O": [[9.383, 3.378, 4.338], [7.929, 0.409, 4.741], [3.113, 3.077, 8.957], [10.003, 1.114, 2.504], [8.104, 9.444, 7.094], [2.887, 0.181, 9.294], [4.768, 6.838, 2.674], [1.639, 8.367, 10.444], [3.094, 1.787, 5.925], [0.477, 2.178, 10.628], [5.721, 0.019, 8.275], [0.862, 1.494, 7.984], [6.226, 3.671, 9.658], [2.285, 6.736, 1.831], [0.665, 3.163, 5.476], [10.022, 7.323, 0.232], [2.937, 7.242, 4.841], [8.834, 5.837, 5.402], [10.371, 6.291, 3.293], [4.457, 6.315, 8.179], [4.196, 8.905, 8.605], [8.356, 9.195, 1.62], [10.881, 8.948, 5.653], [0.634, 8.9, 2.116], [6.209, 9.313, 3.217], [0.599, 4.909, 1.051], [8.67, 8.599, 4.476], [8.828, 3.822, 10.105], [8.607, 1.107, 8.937], [10.968, 10.123, 8.466], [10.345, 10.534, 10.969], [3.091, 3.104, 0.947], [5.573, 4.145, 6.921], [6.545, 1.141, 2.182], [6.816, 6.46, 0.066], [1.796, 5.759, 9.378], [5.518, 7.022, 5.509], [6.882, 4.544, 4.394], [8.637, 8.828, 9.549], [2.09, 0.156, 0.961], [7.511, 6.711, 2.788], [5.953, 2.013, 5.198], [4.904, 10.189, 5.208], [4.247, 1.235, 3.361], [4.155, 8.68, 0.228], [3.991, 4.248, 3.765], [10.46, 7.207, 8.464], [8.453, 3.446, 6.848], [10.206, 0.847, 5.868], [5.879, 3.936, 1.539], [6.595, 10.156, 10.579], [0.258, 4.28, 7.921], [7.519, 6.138, 7.887], [4.028, 5.731, 10.633], [3.036, 4.439, 6.498], [2.584, 10.083, 6.243], [4.536, 1.093, 0.066], [1.254, 0.602, 3.663], [3.281, 9.528, 3.271], [0.323, 6.016, 6.144], [8.729, 4.351, 1.616], [2.061, 7.408, 7.51]], "Sn": [[4.802, 2.251, 1.677], [1.827, 3.029, 7.241], [9.279, 10.141, 5.643], [4.408, 3.265, 5.45], [4.618, 8.26, 4.11], [10.545, 0.891, 9.4], [4.587, 4.5, 8.885], [4.613, 10.314, 10.022], [6.843, 5.608, 6.165], [0.316, 6.853, 1.636], [0.322, 10.838, 1.761], [8.67, 5.132, 3.411], [2.964, 0.13, 4.536], [10.13, 4.353, 6.176], [3.114, 7.37, 9.401], [10.747, 1.814, 4.24], [6.087, 0.36, 4.014], [2.525, 1.677, 10.612], [7.303, 4.538, 0.196], [7.548, 10.396, 8.791], [10.744, 8.687, 9.889]], "Zn": [[8.12, 7.82, 0.168], [1.714, 10.718, 7.797], [5.64, 5.171, 3.067], [7.872, 3.11, 8.611], [2.407, 4.979, 0.43], [3.637, 6.367, 6.446], [10.366, 3.833, 0.202], [5.081, 7.019, 0.754], [7.365, 10.779, 1.197], [8.604, 7.615, 7.939], [2.962, 5.866, 3.382], [4.555, 9.994, 7.074], [7.834, 2.372, 5.376], [10.25, 7.286, 4.969], [2.588, 8.968, 1.421], [1.664, 8.386, 5.85]]}}, "structure_relaxed_by_dft": {"cubic_cell_side_angstrom": 10.972, "positions_angstrom": {"Ge": [[7.721, 8.395, 3.041], [0.783, 6.115, 7.93]], "O": [[9.362, 3.368, 4.306], [7.92, 0.401, 4.699], [3.104, 3.062, 8.932], [9.926, 1.077, 2.507], [8.077, 9.429, 7.088], [2.888, 0.17, 9.272], [4.757, 6.832, 2.672], [1.63, 8.364, 10.412], [3.089, 1.78, 5.905], [0.472, 2.169, 10.615], [5.715, 0.044, 8.269], [0.865, 1.479, 7.976], [6.207, 3.629, 9.635], [2.285, 6.734, 1.816], [0.661, 3.146, 5.459], [9.994, 7.303, 0.237], [2.933, 7.227, 4.827], [8.81, 5.829, 5.398], [10.338, 6.269, 3.294], [4.447, 6.3, 8.157], [4.223, 8.886, 8.584], [8.385, 9.195, 1.636], [10.861, 8.947, 5.611], [0.608, 8.872, 2.137], [6.182, 9.295, 3.175], [0.594, 4.896, 1.049], [8.608, 8.559, 4.502], [8.813, 3.786, 10.06], [8.571, 1.113, 8.914], [10.919, 10.097, 8.439], [10.278, 10.515, 10.943], [3.072, 3.097, 0.951], [5.563, 4.12, 6.911], [6.552, 1.176, 2.171], [6.806, 6.445, 0.04], [1.798, 5.75, 9.377], [5.524, 7.009, 5.494], [6.86, 4.522, 4.381], [8.598, 8.794, 9.535], [2.062, 0.152, 0.953], [7.497, 6.695, 2.759], [5.93, 1.991, 5.184], [4.906, 10.157, 5.192], [4.232, 1.213, 3.332], [4.144, 8.644, 0.212], [3.982, 4.208, 3.727], [10.422, 7.183, 8.435], [8.426, 3.438, 6.817], [10.18, 0.846, 5.866], [5.874, 3.938, 1.517], [6.598, 10.164, 10.591], [0.256, 4.264, 7.91], [7.478, 6.092, 7.903], [4.04, 5.7, 10.61], [3.024, 4.429, 6.475], [2.584, 10.061, 6.227], [4.526, 1.097, 0.074], [1.243, 0.616, 3.642], [3.263, 9.504, 3.264], [0.341, 6.0, 6.119], [8.706, 4.339, 1.602], [2.057, 7.402, 7.511]], "Sn": [[4.795, 2.261, 1.677], [1.824, 3.008, 7.217], [9.244, 10.115, 5.633], [4.404, 3.259, 5.433], [4.612, 8.249, 4.11], [10.504, 0.896, 9.379], [4.579, 4.485, 8.874], [4.623, 10.298, 10.01], [6.83, 5.587, 6.162], [0.315, 6.832, 1.638], [0.295, 10.798, 1.757], [8.642, 5.116, 3.397], [2.948, 0.134, 4.521], [10.107, 4.342, 6.159], [3.127, 7.369, 9.395], [10.704, 1.801, 4.226], [6.076, 0.353, 3.979], [2.515, 1.669, 10.582], [7.297, 4.528, 0.171], [7.526, 10.369, 8.79], [10.703, 8.66, 9.86]], "Zn": [[8.092, 7.815, 0.194], [1.705, 10.662, 7.786], [5.637, 5.17, 3.041], [7.836, 3.073, 8.572], [2.389, 4.955, 0.395], [3.623, 6.357, 6.43], [10.335, 3.819, 0.203], [5.082, 6.995, 0.76], [7.462, 10.822, 1.195], [8.558, 7.583, 7.923], [2.964, 5.848, 3.362], [4.549, 9.999, 7.061], [7.801, 2.38, 5.327], [10.221, 7.272, 4.968], [2.58, 8.939, 1.425], [1.659, 8.361, 5.844]]}}, "run_times": ["r²SCAN response to a field in our DFT code, 4 runs (99 to 101 atoms): 27 to 31 s each on one H100."]}